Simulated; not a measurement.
{"formula": "AgIO3", "space_group": "Pbca", "property": "relaxed structure and ground state", "method": {"name": "B3LYP", "program": "dft", "in_general": "The crystal is relaxed with density functional theory in a plane-wave PAW code, using B3LYP, a hybrid functional that was fitted to molecules, with a fifth of exact exchange, with spin. DFT starts from a learned potential's guess (PET-MAD or PET-OMat) where that lies near the starting structure, and from the starting structure too where the guess goes far. A few collinear magnetic orders are tried wherever a moment survives, and the relaxation keeps the starting symmetry unless such an order lowers it. All this is at 0 K, for perfectly ordered crystals, without zero-point energy, spin–orbit coupling, a Hubbard U or long-range dispersion forces. Here r²SCAN relaxes each crystal first and searches its magnetic orders. B3LYP then relaxes it again on a coarser k-mesh, and its energy is corrected to the usual mesh by the change that r²SCAN shows between the two. In HSE06, where we tested it, that leaves an error of about 2 meV per atom in an insulator, and up to 20 in a metal. Where both functionals give a crystal no moments and a gap of over 0.15 eV, and r²SCAN shows that the coarser mesh displaces its structure, that is corrected in the same way."}, "values": {"volume_Å3_per_atom": 17.77, "density_g_per_cm3": 5.28, "formation_energy_eV_per_atom": -0.227, "band_gap_eV": 4.38, "least_direct_gap_eV": 4.38, "magnetic_order": "none"}, "structure": {"cell": {"a": 6.068, "b": 7.718, "c": 15.179}, "sites": [["Ag", "8c", 0.229, 0.14, 0.2053], ["I", "8c", 0.1957, 0.6055, 0.9132], ["O", "8c", 0.0089, 0.5665, 0.092], ["O", "8c", 0.0219, 0.7025, 0.4121], ["O", "8c", 0.2117, 0.1066, 0.799]], "relaxed_in": "B3LYP", "starting_structure": "a calculated one from the Materials Project", "before_relaxation": {"space_group": "Pca2_1", "cell": {"a": 15.531, "b": 7.364, "c": 5.798}, "sites": [["Ag", "4a", 0.2039, 0.096, 0], ["Ag", "4a", 0.2084, 0.6339, 0.0308], ["I", "4a", 0.0837, 0.8596, 0.5249], ["I", "4a", 0.0894, 0.3648, 0.4359], ["O", "4a", 0.0824, 0.1827, 0.216], ["O", "4a", 0.0825, 0.5629, 0.2411], ["O", "4a", 0.0895, 0.0592, 0.7165], ["O", "4a", 0.0985, 0.6749, 0.7354], ["O", "4a", 0.1958, 0.867, 0.4099], ["O", "4a", 0.2065, 0.3626, 0.4809]]}}, "notes_on_the_results": {"notes": ["Relaxed AgIO₃: space group Pbca, 40 atoms in the primitive cell, 17.77 Å³ per atom, 5.28 g/cm³", "The crystal began in space group Pca2_1 with 40 atoms in the primitive cell, and ended within 0.03 Å of this higher symmetry.", "Neighbours: Ag has 4 O at 2.39 to 2.42 Å [AgO₄, with angles of 86 to 134°]. I has 3 O at 1.82 Å [IO₃ trigonal pyramid]. O1 has 1 I at 1.82 Å and 1 Ag at 2.41 Å (I–O–Ag 131°). O2 has 1 I at 1.82 Å and 1 Ag at 2.39 Å (I–O–Ag 123°). O3 has 1 I at 1.82 Å and 2 Ag at 2.40 and 2.42 Å. The shortest Ag–Ag distance is 3.32 Å.", "The strongest bonds, judged by their lengths, form layers, and the shortest contact between those is I–O at 2.96 Å.", "DFT ends in this structure both from the starting structure and from a learned potential's guess. Those two relaxations were in r²SCAN, from whose result B3LYP went on.", "Formation energy: −0.227 eV per atom, from fcc Ag (space group Fm-3m), solid I₂ (space group Cmce) and O₂ molecules.", "Magnetism: no moments.", "r²SCAN had relaxed the crystal to 15.67 Å³ per atom.", "The first relaxation, in r²SCAN, raised the starting structure's symmetry, so B3LYP began with the higher symmetry.", "Band gap (B3LYP): 4.38 eV, direct, at Γ. The valence bands are as high at a point near k = (0, 0.33, 0), to within 0.01 eV. On this structure r²SCAN's gap is 2.89 eV, and direct. Here k is in the reciprocal axes of the conventional cell."]}, "run_times": {"this_calculation": ["The learned potential PET-MAD, first guess at the structure, which DFT may not use (40 atoms): 17 s on 4 vCPUs (AMD EPYC).", "r²SCAN single point, 3 runs (40 atoms): from 19 s (18 k-points, spin-polarised) to 81 s (60 k-points) on 16 vCPUs, summing to 2.0 min.", "r²SCAN single point (40 atoms, 8 k-points): 16 s on 4 vCPUs (AMD EPYC).", "r²SCAN relaxation, 5 runs (40 atoms): from 16 s (12 k-points, 5 steps) to 38 s (18 k-points, 10 steps) on 16 vCPUs (AMD EPYC), summing to 1.9 min.", "B3LYP relaxation (40 atoms, 8 k-points, 8 steps): 3.1 min on 16 vCPUs (AMD EPYC).", "B3LYP relaxation (40 atoms, 8 k-points, 2 steps): 80 s on 32 vCPUs (AMD EPYC).", "r²SCAN single point with band energies, 2 runs (40 atoms, 18 k-points): 44 s (bands at 4 k-points) and 59 s (bands at 36 k-points) on 16 vCPUs (Intel Xeon).", "B3LYP single point with band energies (40 atoms, 18 k-points, bands at 1 k-point): 61 s on 32 vCPUs (AMD EPYC).", "Together these used 3.6 vCPU-hours."]}}